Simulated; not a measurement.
{"formula": "ScGaSn2", "space_group": "P4/mmm", "property": "Bader charges", "method": {"name": "r²SCAN, with Bader's analysis of the density", "program": "our DFT code", "known_error": "In our tests on over 100 crystals, our DFT code's and VASP's mean charges of an element differed by 0.01 e in the median, and by about 0.3 e at most, in perchlorates, where our DFT code's match a calculation with all the electrons."}, "notes": ["A Bader charge is not an oxidation state: in a salt it's usually smaller, and in an alloy it also counts how the atoms share the space.", "Our own script averages the atoms' charges, and gives any maximum of the density on a bond between two like atoms of a non-metal or metalloid to those atoms.", "Electrons between the atoms, as in an electride, count as an atom's unless the density has a maximum there.", "The values leave out spin–orbit coupling.", "The remaining notes are on the crystal's structure and ground state.", "r²SCAN puts grey tin, the reference for Sn, about 0.1 eV per atom too far below white tin, the metal (against the real difference in Mehl et al., arXiv:2010.07168). So a metal's formation energy can be about 0.1 eV too high for each Sn atom, as our fit to measured intermetallics also finds, with a wide scatter. That changes its energy above the hull only where elemental Sn is a competing phase."], "values": {"mean_charges_e": {"Sc": 1.45, "Ga": -0.41, "Sn": -0.52}, "mean_basin_volumes_Å3": {"Sc": 12.8, "Ga": 21.7, "Sn": 26.7}}, "structure": {"cell": {"a": 4.406, "c": 4.53}, "sites": [["Sc", "1a", 0, 0, 0], ["Ga", "1c", 0.5, 0.5, 0], ["Sn", "2e", 0, 0.5, 0.5]], "relaxed_in": "r²SCAN", "starting_structure": "a calculated one from the Alexandria database"}, "ground_state": {"method": "r²SCAN", "program": "our DFT code", "energy_above_hull_meV_per_atom": 123, "magnetic_order": "none"}, "run_times": {"this_property": ["Our DFT code, r²SCAN single point with Bader charges (4 atoms, 2,420 k-points): 17 s on 4 vCPUs (AMD EPYC)."]}}